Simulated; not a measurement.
{"title": "First ligand exchange, on Ge(100)-(2×1), with one SH and one H on each dimer, and every SH on the same side of the row: AlMe₃ monomer binds at S–H and loses Me as CH₄", "sort": "first ligand exchange", "process": "Steps of this sort occur in a precursor's half-cycle of atomic layer deposition. These molecules and this surface are one of many combinations that were calculated for comparison, and need not be a working process.", "equation": "S–H* + AlMe₃ → S–AlMe₂* + CH₄", "notation": "A star marks what is bound to the surface. Me is methyl. AlMe₃ arrives as a monomer. Such compounds can form dimers or chains, and the energies leave out what it takes to part those.", "surface": "Ge(100)-(2×1), with one SH and one H on each dimer, and every SH on the same side of the row", "molecules": ["AlMe₃, trimethylaluminium (TMA)", "CH₄, methane"], "series": [{"series": "on several surfaces: AlMe₃ monomer binds at X–H and loses Me as CH₄", "what_changes": "the surface", "here": "Ge(100)-(2×1), with one SH and one H on each dimer, and every SH on the same side of the row"}, {"series": "on Ge(100)-(2×1), with one SH and one H on each dimer, and every SH on the same side of the row: MMe₃ binds at S–H and loses Me as CH₄", "what_changes": "the central atom M", "here": "Al (monomer)"}], "method": {"slab": "The slab was cut from the bulk crystal, with 7 atomic layers and an H-capped back. The lowest 2 layers and their H are held. The best arrangements from annealing with the learned potential PET-MAD-S were at most 0.01 eV lower in DFT. The cell has r²SCAN+rVV10's own lattice constants. For this record DFT relaxed all but the 32 held atoms of the slab's 84 (Ge₅₆H₂₄S₄), in a periodic cell of 11.31 by 11.31 Å at 90° (1.28 nm²) that is 27.5 Å high.", "dft": "Plane-wave PAW DFT in our DFT code, with a cutoff of 510 eV (around which the plane waves fade out), a 2×2 mesh of k-points shifted from Γ by 0.5 and 0.5 of a step, Gaussian smearing of 0.01 eV and a dipole correction. Each gas is one molecule in a box, at the same cutoff. Structures were converged on r²SCAN+rVV10's own forces, to 0.03 eV/Å unless a doubt says otherwise, by our optimiser, in which a learned potential only chooses the next point. Each energy is then a single point with a search for lower electronic states, magnetic ones included. The values in HSE06-D3(BJ), rev-vdW-DF2, RPBE and ωB97M-V are such single points on r²SCAN+rVV10's structures, and not those methods' own minima or saddles. RPBE has no dispersion term, so can put a state that dispersion binds, as it does a large adsorbed molecule, far too high.", "search": "Paths were searched with the potential PET-MAD (PET-MAD-S 1.6, learned from r²SCAN without spin), with D3(BJ) added. From 8 choices of reacting atoms it relaxed 219 poses with the bonds half made, tried to climb from 32 of them to saddles, and drove the bonds from 20 other starts, and found 19 paths, repeats included. The choices were of these sorts: at an SH bonded to one Ge, with that group's own hydrogen; at an SH bonded to one Ge, with that group's own hydrogen, from a start that also touches an SH bonded to one Ge. A second learned potential made 169 further searches for saddles and relaxed 200 poses of the adsorbed gas. The path that is given began as the second potential's proposal. 6 of the lowest paths were then tried in DFT. The record gives one that runs downhill from the gas if there is one, and otherwise the lowest, preferring those without side reactions. Each saddle has a negative curvature in DFT, and was followed down on both sides. A lower path, or another reaction altogether, may exist. Any barrier between the gas and the path's start wasn't searched for in DFT.", "zero_point_terms": "They are harmonic, from the vibrations of 19 atoms at and around the reacting bonds, with all the others held. Each is for r²SCAN+rVV10's own states, and needn't suit a method whose value is between others.", "warnings": "The optimiser's points go through the program's interface for dynamics, which can warn of a trajectory's energy whenever the search jumps to an unrelated structure. A real change of electronic state at a given structure shows against its single point, and is then listed as a doubt."}, "known_errors": ["This sort of step missed our check against measurements. Against 4 measured apparent activation energies, of silanes with silica's OH and of water with Al–CH₃, with zero-point terms added, r²SCAN+rVV10 was off by 0.27 eV on average (31% of their mean size), and too low in 2. On the same structures the error was 0.26 eV (30%) in HSE06-D3(BJ), 0.28 eV (33%) in rev-vdW-DF2, 0.48 eV (56%) in RPBE. Of 5 differences over 0.3 eV between those cases, r²SCAN+rVV10 had the right sign in 3, and was off by 0.45 eV (55%) on average. One reference was measured in supercritical CO₂, and one is our slope through two measured rates. No barrier of a metal precursor, or on a nitride, was checked. As a rough test of energies, one molecule's ligand exchanges in r²SCAN+rVV10 released this share of a whole cycle's measured heat, which includes the film's condensation: 72% for Al₂O₃.", "In 97 random steps of this kind, searched with one potential, a second search with twice the tries found a path more than 0.1 eV lower, or one with no barrier, in 16, where barriers averaged 0.9 eV. Three slower ones hadn't ended, and neither search can find a mechanism that wasn't among its routes.", "On our structures, mostly of non-metals, VASP's single points repeated 133 of r²SCAN+rVV10's barriers to 0.008 eV on average (1% of their mean size), and 159 reaction energies to 0.012 eV (1%). A finer k-mesh moved such values by under 0.01 eV on average (under 1%), and by 0.17 eV at most.", "Energies are electronic ones, extrapolated to no smearing, with no zero-point, thermal or entropy terms and no spin–orbit coupling. They hold for this slab and coverage, and the slab's size wasn't varied for this case."], "reacting_bonds": {"site_and_mechanism": "at an SH bonded to one Ge, with that group's own hydrogen, from a start that also touches an SH bonded to one Ge", "bonds_to_form": ["H76–C86", "Al85–S75"], "bonds_to_break": ["S75–H76", "Al85–C86"], "pairs_that_the_search_drew_together": ["Al85–S81"]}, "outcome": "One saddle was found on the path.", "values": [{"quantity": "barrier", "definition": "The energy of the saddle less that of the adsorbed complex. The path itself starts 0.07 eV above the latter, and no barrier between those two was calculated.", "eV": {"r²SCAN+rVV10": 0.54, "HSE06-D3(BJ)": 0.59, "rev-vdW-DF2": 0.53, "RPBE": 0.47, "ωB97M-V": 0.75}, "agreement": "The slab's 4 methods with dispersion span 0.22 eV, or 41% of r²SCAN+rVV10's value.", "zero_point_term_to_add_eV": {"r²SCAN+rVV10": -0.05}}, {"quantity": "saddle's energy from the gas", "definition": "The energy of the saddle less that of the reactants apart. It's negative where the saddle lies below the gas's level.", "eV": {"r²SCAN+rVV10": -0.29, "HSE06-D3(BJ)": -0.32, "rev-vdW-DF2": -0.19, "RPBE": 0.56, "ωB97M-V": -0.07}, "agreement": "The slab's 4 methods with dispersion agree on the sign, and span 0.25 eV, or 86% of r²SCAN+rVV10's value. RPBE, without dispersion, has the opposite sign to r²SCAN+rVV10.", "zero_point_term_to_add_eV": {"r²SCAN+rVV10": 0.02}}, {"quantity": "reverse barrier", "definition": "The energy of the saddle less that of the path's end.", "eV": {"r²SCAN+rVV10": 1.96, "HSE06-D3(BJ)": 2.03, "rev-vdW-DF2": 1.92, "RPBE": 2.03, "ωB97M-V": 2.12}, "agreement": "The slab's 4 methods with dispersion span 0.20 eV, or 10% of r²SCAN+rVV10's value.", "zero_point_term_to_add_eV": {"r²SCAN+rVV10": -0.14}}, {"quantity": "largest rise", "definition": "Each method's own largest rise from one state to a later one, between the reactants and the products, among the states that it calculated. In r²SCAN+rVV10 it's from the adsorbed complex to the saddle.", "eV": {"r²SCAN+rVV10": 0.54, "HSE06-D3(BJ)": 0.59, "rev-vdW-DF2": 0.53, "RPBE": 0.56, "ωB97M-V": 0.75}, "agreement": "The slab's 4 methods with dispersion span 0.22 eV, or 41% of r²SCAN+rVV10's value.", "zero_point_term_to_add_eV": {"r²SCAN+rVV10": -0.05}}, {"quantity": "adsorption energy", "definition": "The energy of the adsorbed complex less that of the reactants apart. It's negative where the gas binds, before it reacts. Only places near the reacting sites were searched.", "eV": {"r²SCAN+rVV10": -0.83, "HSE06-D3(BJ)": -0.9, "rev-vdW-DF2": -0.72, "RPBE": 0.1, "ωB97M-V": -0.82}, "agreement": "The slab's 4 methods with dispersion agree on the sign, and span 0.18 eV, or 22% of r²SCAN+rVV10's value. RPBE, without dispersion, has the opposite sign to r²SCAN+rVV10.", "zero_point_term_to_add_eV": {"r²SCAN+rVV10": 0.07}}, {"quantity": "reaction energy", "definition": "The energy of the products apart less that of the reactants apart. It's negative where the step releases energy. The surface after was relaxed from this path's end, and may not be in its lowest form.", "eV": {"r²SCAN+rVV10": -2.1, "HSE06-D3(BJ)": -2.15, "rev-vdW-DF2": -1.97, "RPBE": -1.55, "ωB97M-V": -2.02}, "agreement": "The slab's 4 methods with dispersion agree on the sign, and span 0.18 eV, or 9% of r²SCAN+rVV10's value. RPBE, without dispersion, has the same sign as r²SCAN+rVV10.", "zero_point_term_to_add_eV": {"r²SCAN+rVV10": 0.13}}, {"quantity": "reaction energy to the lowest product found", "definition": "The same equation's energy, to the lowest product of a separate search over sites and conformers, which a learned potential proposed and DFT relaxed. No path to that product was calculated. This case's series take this value. Its route or site, before it relaxed: at an SH bonded to one Ge, with that group's own hydrogen, from a start that also touches an SH bonded to one Ge. In it S75 is bonded to Ge50 and Al85; S81 is bonded to H82, Ge55 and Al85; Al85 is bonded to C94, C86, S75 and S81.", "eV": {"r²SCAN+rVV10": -2.15, "HSE06-D3(BJ)": -2.2, "rev-vdW-DF2": -2.03, "RPBE": -1.62, "ωB97M-V": -2.07}, "agreement": "The slab's 4 methods with dispersion agree on the sign, and span 0.17 eV, or 8% of r²SCAN+rVV10's value. RPBE, without dispersion, has the same sign as r²SCAN+rVV10."}, {"quantity": "reaction energy before anything leaves", "definition": "The energy of the path's end less that of the reactants apart.", "eV": {"r²SCAN+rVV10": -2.25, "HSE06-D3(BJ)": -2.34, "rev-vdW-DF2": -2.12, "RPBE": -1.47, "ωB97M-V": -2.2}, "agreement": "The slab's 4 methods with dispersion agree on the sign, and span 0.22 eV, or 10% of r²SCAN+rVV10's value. RPBE, without dispersion, has the same sign as r²SCAN+rVV10.", "zero_point_term_to_add_eV": {"r²SCAN+rVV10": 0.16}}, {"quantity": "desorption energy of what leaves", "definition": "The energy of the products apart less that of the path's end. It includes the surface's relaxation afterwards, and no barrier to it was searched for.", "eV": {"r²SCAN+rVV10": 0.15, "HSE06-D3(BJ)": 0.19, "rev-vdW-DF2": 0.15, "RPBE": -0.09, "ωB97M-V": 0.18}, "agreement": "The slab's 4 methods with dispersion agree on the sign, and span 0.04 eV, or 27% of r²SCAN+rVV10's value. RPBE, without dispersion, has the opposite sign to r²SCAN+rVV10.", "zero_point_term_to_add_eV": {"r²SCAN+rVV10": -0.03}}], "rate_constants": {"about": "log₁₀ of rates in s⁻¹ over one saddle at one site, by harmonic transition-state theory. Each takes its method's energies, and r²SCAN+rVV10's quantum vibrations of the atoms that the zero-point terms cover, with those under 50 cm⁻¹ raised to that. The spread is that of the methods with dispersion. It isn't the whole error, since tunnelling, other paths, anharmonic motion and the other atoms' entropy are left out. None is given where a barrier is too low for the theory, or from a molecule that the method binds by under 3kT. They haven't been checked against measurements, and aren't rates of growth or etching.", "tables": [{"of": "From the gas over the saddle. It's for a free site and an ideal gas at 1 Torr, and holds while adsorbed molecules mostly desorb again. None is given where they would mostly fill the site.", "rates": [{"celsius": 100, "log10_per_second": {"r²SCAN+rVV10": 2.8, "HSE06-D3(BJ)": 3.2, "rev-vdW-DF2": 1.5, "RPBE": -8.7, "ωB97M-V": -0.1}, "spread_in_decades": 3.3}, {"celsius": 200, "log10_per_second": {"r²SCAN+rVV10": 2.1, "HSE06-D3(BJ)": 2.4, "rev-vdW-DF2": 1.0, "RPBE": -7.0, "ωB97M-V": -0.3}, "spread_in_decades": 2.7}, {"celsius": 300, "log10_per_second": {"r²SCAN+rVV10": 1.6, "HSE06-D3(BJ)": 1.8, "rev-vdW-DF2": 0.7, "RPBE": -5.9, "ωB97M-V": -0.3}, "spread_in_decades": 2.1}, {"celsius": 400, "log10_per_second": {"r²SCAN+rVV10": 1.3, "HSE06-D3(BJ)": 1.5, "rev-vdW-DF2": 0.6, "RPBE": -5.1, "ωB97M-V": -0.3}, "spread_in_decades": 1.8}]}, {"of": "From the adsorbed complex over the saddle. The molecule can desorb instead, so this doesn't rank gases by how readily they react.", "rates": [{"celsius": 100, "log10_per_second": {"r²SCAN+rVV10": 6.1, "HSE06-D3(BJ)": 5.4, "rev-vdW-DF2": 6.2, "RPBE": null, "ωB97M-V": 3.2}, "spread_in_decades": 3.0}, {"celsius": 200, "log10_per_second": {"r²SCAN+rVV10": 7.5, "HSE06-D3(BJ)": 7.0, "rev-vdW-DF2": 7.6, "RPBE": null, "ωB97M-V": 5.2}, "spread_in_decades": 2.4}, {"celsius": 300, "log10_per_second": {"r²SCAN+rVV10": 8.4, "HSE06-D3(BJ)": 8.0, "rev-vdW-DF2": 8.5, "RPBE": null, "ωB97M-V": 6.5}, "spread_in_decades": 2.0}, {"celsius": 400, "log10_per_second": {"r²SCAN+rVV10": 9.1, "HSE06-D3(BJ)": 8.7, "rev-vdW-DF2": 9.1, "RPBE": null, "ωB97M-V": 7.4}, "spread_in_decades": 1.7}]}, {"of": "Backwards from the path's end over the saddle. The molecule can desorb instead, so this doesn't rank gases by how readily they react.", "rates": [{"celsius": 100, "log10_per_second": {"r²SCAN+rVV10": -12.8, "HSE06-D3(BJ)": -13.7, "rev-vdW-DF2": -12.3, "RPBE": null, "ωB97M-V": -15.0}, "spread_in_decades": 2.7}, {"celsius": 200, "log10_per_second": {"r²SCAN+rVV10": null, "HSE06-D3(BJ)": -8.4, "rev-vdW-DF2": null, "RPBE": null, "ωB97M-V": -9.4}}, {"celsius": 300, "log10_per_second": {"r²SCAN+rVV10": null, "HSE06-D3(BJ)": -4.9, "rev-vdW-DF2": null, "RPBE": null, "ωB97M-V": null}}]}]}, "states": {"about": "All of these are r²SCAN+rVV10's, unless a key names another method. An atom's number is its place in the cell, and a bonded neighbour is any atom within about 1.3 times the sum of the covalent radii, which at a saddle can be a mere contact. Energies count from the surface before the step, with any arriving gas far away. An imaginary wavenumber is from DFT's curvature along a direction that the optimiser's model gave, so its size is a lower limit. Stiff vibrations are the harmonic ones above 1300 cm⁻¹, of the atoms around the reacting bonds alone. Bader's charges are left out where their basins were doubtful, and on a slab with covalent bonds between like atoms, where their signs can mislead. Löwdin's are on another scale, and are too positive by the electrons that their orbitals miss, as their mean shows. A slab's gap and edges are those of the whole thin slab at its k-points, surface states and underside included, so they aren't the material's own. Those points omit Γ, so they can overstate even the slab's gap, and serve only to compare states. Where a molecule has no bound empty level, its LUMO is a state of its box. The dipole is the whole cell's, and is positive where its positive end is on top.", "in_order": [{"state": "the surface before the step", "is": "a minimum", "lengths_Å": {"S75–H76": 1.35}, "stiff_vibrations_per_cm": [2606, 2631], "bonded_neighbours_Å": {"S75": "H76 1.35, Ge50 2.24", "H76": "S75 1.35", "S81": "H82 1.35, Ge55 2.24"}, "loewdin_charges_e": {"S75": -0.23, "H76": 0.16, "S81": -0.21, "mean of all atoms": 0.03}, "gap_eV": {"r²SCAN+rVV10": 1.38, "HSE06-D3(BJ)": 1.78}, "band_edges_from_the_vacuum_eV": {"r²SCAN+rVV10": {"highest_filled": -5.39, "lowest_empty": -4.02}, "HSE06-D3(BJ)": {"highest_filled": -5.61, "lowest_empty": -3.83}}, "dipole_e_Å": -0.36}, {"state": "the arriving gas", "is": "a molecule of AlC₃H₉", "lengths_Å": {"Al85–C86": 1.95}, "bonded_neighbours_Å": {"Al85": "C86 1.95, C90 1.95, C94 1.95", "C86": "H89 1.09, H88 1.09, H87 1.10, Al85 1.95"}, "loewdin_charges_e": {"Al85": 1.21, "C86": -0.89, "mean of all atoms": 0.03}, "homo_lumo_gap_eV": {"r²SCAN+rVV10": 5.74, "HSE06-D3(BJ)": 6.39}}, {"state": "the adsorbed complex", "is": "a minimum off the path, the lowest that was found with the gas whole, which may lie at another site", "energy_eV": -0.83, "lengths_Å": {"Al85–C86": 1.96, "Al85–S73": 2.53, "Al85–H74": 2.97}, "bonded_neighbours_Å": {"S73": "H74 1.36, Ge49 2.30, Al85 2.53", "H74": "S73 1.36", "Al85": "C86 1.96, C94 1.98, C90 1.99, S73 2.53", "C86": "H88 1.09, H89 1.09, H87 1.10, Al85 1.96"}, "loewdin_charges_e": {"S73": -0.09, "H74": 0.16, "Al85": 0.98, "C86": -0.87, "mean of all atoms": 0.03}, "gap_eV": {"r²SCAN+rVV10": 1.37, "HSE06-D3(BJ)": 1.77}, "dipole_e_Å": -0.56, "other_bonds_since_the_reactants": "S73–Al85 formed"}, {"state": "the path's start", "is": "a minimum", "energy_eV": -0.76, "lengths_Å": {"H76–C86": 3.06, "Al85–S75": 2.56, "S75–H76": 1.35, "Al85–C86": 1.98, "Al85–S81": 4.64}}, {"state": "the saddle", "is": "a saddle", "energy_eV": -0.29, "lengths_Å": {"H76–C86": 1.64, "Al85–S75": 2.47, "S75–H76": 1.54, "Al85–C86": 2.07, "Al85–S81": 4.07}, "angles_deg": {"S75–H76–C86": 163, "Al85–C86–H76": 60, "H76–S75–Al85": 50, "C86–Al85–S75": 87}, "imaginary_wavenumber_per_cm": 769, "bonded_neighbours_Å": {"S75": "H76 1.54, Ge50 2.25, Al85 2.47", "H76": "S75 1.54, Al85 1.89", "S81": "H82 1.35, Ge55 2.24", "Al85": "H76 1.89, C90 1.95, C94 1.96, C86 2.07, S75 2.47", "C86": "H89 1.09, H88 1.09, H87 1.10, Al85 2.07"}, "loewdin_charges_e": {"S75": -0.24, "H76": 0.2, "S81": -0.2, "Al85": 1.05, "C86": -0.83, "mean of all atoms": 0.03}, "gap_eV": {"r²SCAN+rVV10": 1.37, "HSE06-D3(BJ)": 1.77}, "dipole_e_Å": -0.35}, {"state": "the path's end", "is": "a minimum", "energy_eV": -2.25, "lengths_Å": {"H76–C86": 1.09, "Al85–S75": 2.27, "S75–H76": 3.27, "Al85–C86": 4.62, "Al85–S81": 2.5}, "bonded_neighbours_Å": {"S75": "Ge50 2.20, Al85 2.27", "H76": "C86 1.09", "S81": "H82 1.35, Ge55 2.31, Al85 2.50", "Al85": "C90 1.95, C94 1.96, S75 2.27, S81 2.50", "C86": "H89 1.09, H87 1.09, H88 1.09, H76 1.09"}, "loewdin_charges_e": {"S75": -0.37, "H76": 0.19, "S81": -0.07, "Al85": 0.89, "C86": -0.64, "mean of all atoms": 0.03}, "gap_eV": {"r²SCAN+rVV10": 1.36, "HSE06-D3(BJ)": 1.76}, "dipole_e_Å": -0.39}, {"state": "the surface after the step", "is": "a minimum", "lengths_Å": {"Al85–S75": 2.27, "Al85–S81": 2.49}, "bonded_neighbours_Å": {"S75": "Ge50 2.20, Al85 2.27", "S81": "H82 1.35, Ge55 2.31, Al85 2.49", "Al85": "C90 1.95, C94 1.96, S75 2.27, S81 2.49"}, "loewdin_charges_e": {"S75": -0.37, "S81": -0.07, "Al85": 0.9, "mean of all atoms": 0.03}, "gap_eV": {"r²SCAN+rVV10": 1.36, "HSE06-D3(BJ)": 1.76}, "band_edges_from_the_vacuum_eV": {"r²SCAN+rVV10": {"highest_filled": -5.44, "lowest_empty": -4.08}, "HSE06-D3(BJ)": {"highest_filled": -5.67, "lowest_empty": -3.91}}, "dipole_e_Å": -0.41}, {"state": "the leaving gas", "is": "a molecule of CH₄", "lengths_Å": {"H76–C86": 1.09}, "bonded_neighbours_Å": {"H76": "C86 1.09", "C86": "H88 1.09, H87 1.09, H89 1.09, H76 1.09"}, "loewdin_charges_e": {"H76": 0.21, "C86": -0.65, "mean of all atoms": 0.04}, "homo_lumo_gap_eV": {"r²SCAN+rVV10": 9.74, "HSE06-D3(BJ)": 10.18}}]}, "structures": {"about": "Positions in Å of the reacting groups and the atoms that hold them, with the vacuum along +z. The slab is periodic in its plane, so two bonded atoms may be printed a cell apart. The minima and saddles are r²SCAN+rVV10's.", "the path's start": "Ge50 9.02 7.93 15.24; Ge55 11.84 10.81 15.27; S75 8.30 8.70 17.27; H76 7.31 7.78 17.40; S81 11.03 11.53 17.22; H82 12.10 12.31 17.50; Al85 9.70 7.47 19.02; C86 9.08 5.62 18.66; H87 9.85 4.88 18.89; H88 8.79 5.45 17.62; H89 8.20 5.37 19.27; C90 8.96 8.37 20.60; H91 7.88 8.28 20.68; H92 9.21 9.44 20.63; H93 9.37 7.93 21.52; C94 11.53 7.96 18.43; H95 11.91 8.84 18.97; H96 12.25 7.15 18.57; H97 11.57 8.22 17.36", "the saddle": "Ge50 9.01 7.95 15.26; Ge55 11.84 10.80 15.27; S75 8.22 8.70 17.23; H76 8.36 7.38 18.01; S81 11.07 11.49 17.26; H82 12.16 12.24 17.52; Al85 9.76 8.08 19.05; C86 8.88 6.21 19.03; H87 9.49 5.91 19.90; H88 9.12 5.51 18.23; H89 7.84 6.05 19.33; C90 9.09 9.18 20.52; H91 8.00 9.14 20.61; H92 9.37 10.23 20.39; H93 9.50 8.85 21.48; C94 11.64 8.00 18.50; H95 12.21 8.81 18.95; H96 12.11 7.06 18.77; H97 11.75 8.11 17.42", "the path's end": "Ge50 9.00 8.00 15.33; Ge55 11.84 10.76 15.17; S75 8.25 8.79 17.23; H76 8.88 5.77 18.28; S81 10.90 11.43 17.17; H82 12.04 11.70 17.83; Al85 10.05 9.46 18.44; C86 9.12 4.97 18.99; H87 9.41 5.41 19.94; H88 9.94 4.36 18.60; H89 8.24 4.34 19.13; C90 9.41 10.40 20.04; H91 9.00 9.68 20.75; H92 8.63 11.12 19.81; H93 10.22 10.93 20.55; C94 11.56 8.22 18.53; H95 12.41 8.66 19.06; H96 11.27 7.32 19.08; H97 11.93 7.88 17.56"}, "run_times": ["search for the step's paths with the learned potential PET-MAD and D3(BJ) (97 atoms): 3,971 s on 16 vCPUs (AMD EPYC).", "first guesses at the step's saddles with the learned potential PET-MAD and D3(BJ) (97 atoms): 358 s on 16 vCPUs (AMD EPYC).", "searches for saddles and their ends with a learned potential, and not DFT, 3 runs (97 atoms): 34 to 150 s each on one shared H100.", "turning groups about their bonds, with no energies: 4 s on 4 vCPUs (AMD EPYC).", "relaxations with a learned potential, and not DFT, 2 runs (92 to 97 atoms): 39 to 54 s each on one shared H100.", "checks of the proposed structures with the learned potential PET-MAD and D3(BJ), 2 runs (97 atoms): 33 to 122 s each on 8 vCPUs (Intel Xeon).", "r²SCAN+rVV10 relaxation in our DFT code, with the learned potential PET-MAD choosing the steps, 11 runs (84 to 97 atoms): 47 to 348 s each on 16 vCPUs (AMD EPYC, Intel Xeon).", "r²SCAN+rVV10 single point in our DFT code, with a search for lower electronic states, 14 runs (84 to 97 atoms): 100 to 320 s each on 16 vCPUs (AMD EPYC, AMD EPYC 9755, Intel Xeon).", "r²SCAN+rVV10 relaxation of a molecule in our DFT code, with the learned potential PET-MAD choosing the steps, 3 runs (5 to 13 atoms): 20 to 48 s each on 8 vCPUs (AMD EPYC, Intel Xeon).", "r²SCAN+rVV10 single point of a molecule in our DFT code, with a search for lower electronic states, 3 runs (5 to 13 atoms): 29 to 38 s each on 8 vCPUs (AMD EPYC, AMD EPYC 9755).", "r²SCAN+rVV10 search for saddles and their ends in our DFT code, with the learned potential PET-MAD choosing the steps (97 atoms): 2,172 s on 16 vCPUs (Intel Xeon).", "search for the lowest product with the learned potential PET-MAD and D3(BJ) (97 atoms): 284 s on 16 vCPUs (AMD EPYC).", "rev-vdW-DF2 single point in our DFT code, with a search for lower electronic states, 2 runs (84 to 92 atoms): 128 to 288 s each on 16 vCPUs (AMD EPYC, Intel Xeon).", "RPBE single point in our DFT code, with a search for lower electronic states, 2 runs (84 to 92 atoms): 90 to 161 s each on 16 vCPUs (AMD EPYC, Intel Xeon).", "HSE06-D3(BJ) single point in our DFT code, with a search for lower electronic states (92 atoms): 25 s on one H100.", "ωB97M-V single point in our DFT code, with a search for lower electronic states (92 atoms): 58 s on one H100.", "rev-vdW-DF2 single point of a molecule in our DFT code, with a search for lower electronic states, 2 runs (5 to 13 atoms): 16 to 21 s each on 8 vCPUs (AMD EPYC).", "RPBE single point of a molecule in our DFT code, with a search for lower electronic states, 2 runs (5 to 13 atoms): 9 to 19 s each on 8 vCPUs (AMD EPYC).", "HSE06-D3(BJ) single point of a molecule in our DFT code, with a search for lower electronic states, 2 runs (5 to 13 atoms): 20 to 33 s each on 8 vCPUs (AMD EPYC, Intel Xeon).", "ωB97M-V single point of a molecule in our DFT code, with a search for lower electronic states, 2 runs (5 to 13 atoms): 53 to 58 s each on 8 vCPUs (AMD EPYC).", "HSE06-D3(BJ) single point in our DFT code, with a search for lower electronic states (84 atoms): 22 s on one H200.", "ωB97M-V single point in our DFT code, with a search for lower electronic states (84 atoms): 53 s on one H200.", "rev-vdW-DF2 single points on 4 structures in our DFT code, with a search for lower electronic states (97 atoms): 596 s on 16 vCPUs (Intel Xeon).", "RPBE single points on 4 structures in our DFT code, with a search for lower electronic states (97 atoms): 319 s on 16 vCPUs (AMD EPYC).", "HSE06-D3(BJ) single points on 4 structures in our DFT code, with a search for lower electronic states (97 atoms): 95 s on one H100.", "ωB97M-V single points on 4 structures in our DFT code, with a search for lower electronic states (97 atoms): 236 s on one H100.", "r²SCAN+rVV10 force constants by finite differences in our DFT code, 5 runs (84 to 97 atoms): 1,008 to 6,570 s each on 16 vCPUs (AMD EPYC, Intel Xeon).", "r²SCAN+rVV10 force constants by finite differences in our DFT code, 2 runs (5 to 13 atoms): 70 to 259 s each on 8 vCPUs (AMD EPYC)."]}